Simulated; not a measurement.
{"fragment": "SiI2OC(CH3)(CHC(CH3)(O))", "formula": "SiC5H7O2I2", "face": "CoSi₂(110)", "about": "Part of a network of reactions for the thermal atomic layer deposition of CoSi2 on itself. The slab was cut from the crystal at rev-vdW-DF2's lattice (a = 5.349 Å), and is 7.6 Å thick, with its lowest 60% of atoms held and Co and Si outermost. In rev-vdW-DF2 its surface energy is 16% above that of the lowest face that was tried, (111), at chemical potentials midway between those of the film's equilibria with its two neighbouring solids. In rev-vdW-DF2's tests of this slab with Cl, CO and an adatom, a finer k-mesh than the energies' moved an energy of adsorption by up to 0.03 eV (1.8%), a wider cell (where the site was the same) by 0.02 eV (1.3%), and more held layers by 0.03 eV (1.8%), where the percentages are of those energies' mean size.", "method": "Plane-wave PAW DFT. rev-vdW-DF2 made the structures and vibrations, from starts that learned potentials proposed, and r²SCAN+rVV10, optB88-vdW and RPBE are single points on those structures. optB88-vdW is close kin to rev-vdW-DF2, so their agreement shows little, and RPBE has no dispersion, so it binds large fragments too weakly. A star marks what is adsorbed. Each fragment is alone in its cell on a clean face, where a film that grows is crowded and rough. Energies are electronic, with no zero-point energy unless they say so. The slab is Co40Si80, with its lowest 72 atoms held, in a cell of 1.62 nm² by 25 Å, with a dipole correction. Its k-mesh is 2×2 shifted for structures and 2×2 shifted for energies, which are extrapolated from a Gaussian smearing of 0.2 eV. Each energy had a search for lower electronic states. rev-vdW-DF2's also tested for a magnet, and the other methods have spin only where it found one. Free molecules and solids were relaxed in rev-vdW-DF2 too, in cells and meshes of their own, and each method has one cutoff for them and the slab. Atoms count as bonded within 1.22 times the sum of their covalent radii plus 0.1 Å, and hollows of different stacking aren't told apart. Wavenumbers are with the slab held still, so by the reduced mass the stretch of a bond to one of its atoms is too low, by up to about half where that atom is much the lighter.", "search": "The learned potential PET-MAD relaxed 112 starts, which were made by docking it at random sites. It then tried 96 changes to the lowest. Another learned potential relaxed 144 more starts. DFT relaxed 4 of the proposed structures.", "known_errors": ["Against 9 binding energies of H, O and small molecules on Ru, Rh and Ir, derived from measurements, the mean absolute error was 0.33 eV (29% of the mean size) in rev-vdW-DF2, 0.49 (43%) in r²SCAN+rVV10, 0.33 (29%) in optB88-vdW and 0.29 (25%) in RPBE. In rev-vdW-DF2, all of them were too strong. RPBE's error is mostly that of NH₃ and two alkanes, which it binds too weakly or not at all. In rev-vdW-DF2, 7 differences between them of over 0.2 eV (0.61 on average) were 25% off, and 100% had the right sign. So rev-vdW-DF2 missed our pass mark (0.2 eV and 25%, with differences under 50% off and 85% right in sign). Trends between faces are barely tested. No measured case had a halogen, a precursor or a large ligand, or was on Mo or a compound.", "A random 75 early fragments were searched again, about three times as hard and from another seed. In rev-vdW-DF2 that found a state over 0.1 eV lower (3% of a mean formation energy) in 6 of them, by at most 0.8 eV. The larger ones among them had had about 50 to 65 starts on PET-MAD, where later ones have 112."], "first_starts_that_became_something_else_on_PET-MAD": {"SiIOC(CH3)(CHC(CH3)(O))* + I*": 35, "cyclo[C(CH3)CHC(CH3)OSiIO]* + I*": 12, "cyclo[C(CH3)(CHC(CH3)(O))OSiI2]*": 5, "cyclo[C(CH3)(O)CHC(CH3)OSiI]* + I*": 4, "others": 13}, "formation_energy_eV": {"reaction": "5 CH4(g) + 2 H2O(g) + SiH4(g) + 2 HI(g) → SiI2OC(CH3)(CHC(CH3)(O))* + 11.5 H2(g)", "rev-vdW-DF2": 0.76, "r²SCAN+rVV10": 1.0, "optB88-vdW": 0.59, "RPBE": 4.21, "range": "3.62 eV, 221% of their mean size (0.41 eV without RPBE)", "signs": "agree"}, "in_rev-vdW-DF2": {"bonded": "C to 1 Co (×2); O to 1 Si; C to 1 Si; Si to 1 Co and 1 Si; I to 1 Co", "bonds_to_the_slab_Å": {"C5–Co(s)": [2.21], "O6–Si(s)": [1.72], "C7–Co(s)": [2.09], "C9–Si(s)": [2.0], "Si15–Co(s)": [2.24], "Si15–Si(s)": [2.69], "I17–Co(s)": [2.64]}, "own_bonds_Å": {"C1–C5": 1.5, "C5–O6": 1.4, "C5–C7": 1.41, "C7–C9": 1.52, "C9–C10": 1.53, "C9–O14": 1.43, "O14–Si15": 1.65, "Si15–I16": 2.49, "Si15–I17": 2.83}, "bader_charge_e": -1.44, "bader_charges_e": {"C1": 0.04, "C5": 0.41, "O6": -1.31, "C7": -0.12, "C9": -0.02, "C10": 0.02, "O14": -1.36, "Si15": 1.49, "I16": -0.46, "I17": -0.3}, "work_function_eV": {"clean": 5.1, "with_it": 4.95}, "d_band_centre_of_the_bonded_atoms_when_clean_eV": -1.15, "largest_move_of_a_slab_atom_Å": 0.36, "poses_and_their_eV_above_it_on_the_structures_mesh": [["C to 1 Co (×2); O to 1 Si; C to 1 Si; Si to 1 Co and 1 Si; I to 1 Co", 0.0], ["C to 1 Co (×2); O to 1 Si (×2); C to 1 Si; Si to 1 Co and 1 Si; I to 1 Co", 0.02], ["C to 1 Co and 1 Si; O to 2 Si; C to 1 Si (×2); Si to 1 Co; I to 1 Co", 0.13], ["C to 1 Si; O to 1 Si; C to 1 Co (×2); Si to 1 Co", 0.22]], "structure_Å": "C1 0.00 0.00 2.90; H2 0.73 -0.68 2.45; H3 -0.93 -0.55 3.12; H4 0.43 0.37 3.85; C5 -0.25 1.19 2.02; O6 0.94 1.81 1.63; C7 -1.48 1.89 2.09; H8 -2.26 1.37 2.66; C9 -1.74 3.39 1.98; C10 -0.85 4.21 2.91; H11 -1.04 5.29 2.76; H12 0.21 4.01 2.72; H13 -1.08 3.95 3.95; O14 -3.10 3.55 2.38; Si15 -4.48 4.39 2.04; I16 -5.85 3.85 4.05; I17 -3.61 7.02 2.64; Co(s) -1.40 1.14 0.13; Si(s) 0.79 2.24 -0.03; Si(s) -1.26 3.67 0.05; Co(s) -5.53 4.53 0.07; Si(s) -3.50 5.38 -0.26; Co(s) -3.39 7.59 0.07"}, "run_times": ["a search for a fragment's poses with the learned potential PET-MAD (137 atoms): 2,239 s on 16 vCPUs (AMD EPYC).", "relaxations with a learned potential, and not DFT (137 atoms): 37 s on one shared H100.", "rev-vdW-DF2 relaxation of a slab, 5 runs (120 to 137 atoms): 55 to 445 s each on 16 vCPUs (AMD EPYC, Intel Xeon).", "rev-vdW-DF2 single point on a slab, with a search for lower electronic states, 4 runs (120 to 137 atoms): 35 to 567 s each on 16 vCPUs (AMD EPYC, Intel Xeon).", "r²SCAN+rVV10 single point on a slab, with a search for lower electronic states, 2 runs (120 to 137 atoms): 190 to 339 s each on 16 vCPUs (AMD EPYC, Intel Xeon).", "optB88-vdW single point on a slab, with a search for lower electronic states, 2 runs (120 to 137 atoms): 44 to 88 s each on 16 vCPUs (AMD EPYC, Intel Xeon).", "RPBE single point on a slab, with a search for lower electronic states, 2 runs (120 to 137 atoms): 73 to 92 s each on 16 vCPUs (Intel Xeon).", "rev-vdW-DF2 force constants of an adsorbate by finite differences in the DFT code, 3 runs (137 atoms): 898 to 1,144 s each on 16 vCPUs (AMD EPYC, Intel Xeon)."]}